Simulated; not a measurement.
{"formula": "RuZn3", "space_group": "I4/mmm", "property": "magnetic ground state among collinear orders", "method": {"name": "r²SCAN", "program": "dft", "known_error": "On metals with no moment on V to Ni or in an f shell in our tests, it told rightly whether a magnet has a net moment or is an antiferromagnet in 4 of 7, gave moments to 7 of 18 that have no magnetic order, and made weak magnets' moments several times too large. Its competing phases and elements may have used any of our builds. Put on one zero, their energies agreed within 0.13 meV per atom in nine of ten, but about one magnetic run in fifty ended in another state."}, "notes": ["The moments are spins alone, and a site's is that within a sphere whose radius is about 0.4 of its atom's shortest bond.", "The polarisation is averaged over about 0.1 eV.", "A crystal with this formula and space group has been made, but this one began from another, predicted structure, and needn't have the same arrangement of atoms.", "r²SCAN can give a metal moments that are too large, or that the real one lacks, and can choose the wrong order."], "caution": "Some of these results are doubtful; see the notes after them.", "values": {"magnetic_order": "ferromagnetic", "kind_of_order_is_decided_in_this_method": true, "net_moment_μB_per_formula_unit": 0.46, "magnetisation_T": 0.1, "site_moments_μB": {"Ru": 0.5}, "spin_polarisation_at_fermi_level_percent": 3, "list_of_orders": [{"order": "parallel spins", "energy_meV_per_magnetic_atom": 0}, {"order": "spins opposed in none of the Ru–Ru pairs at 3.66 Å and half at 4.80 Å", "energy_meV_per_magnetic_atom": 5.7}, {"order": "spins opposed in none of the Ru–Ru pairs at 3.66 Å and all at 4.80 Å", "energy_meV_per_magnetic_atom": 15.5}, {"order": "spins opposed in half of the Ru–Ru pairs at 3.66 Å and half at 4.80 Å (0.4 μB on Ru)", "energy_meV_per_magnetic_atom": 40}, {"order": "spins opposed in all of the Ru–Ru pairs at 3.66 Å and half at 4.80 Å (0.2 μB on Ru)", "energy_meV_per_magnetic_atom": 66}]}, "structure": {"cell": {"a": 3.66, "c": 8.089}, "sites": [["Ru", "2a", 0, 0, 0], ["Zn", "2b", 0, 0, 0.5], ["Zn", "4d", 0, 0.5, 0.25]], "relaxed_in": "r²SCAN", "starting_structure": "a calculated one from the Alexandria database"}, "ground_state": {"method": "r²SCAN", "program": "dft", "energy_above_hull_meV_per_atom": 61}, "notes_on_the_results": {"notes": ["By their coarse meshes of k-points, the list's energies can be several meV off.", "The crystal lies 61 meV per atom above another structure of this formula, a measured one (COD 7007706) in space group I4/mmm too but with its atoms arranged differently.", "This is the lowest state found from eight collinear starts. The list's distances and energies, per Ru, are from rougher runs with fewer k-points, on the structure relaxed from parallel spins. With the full k-points, and relaxed only where that promised a gain, the best other state of short period (spins opposed in none of the pairs at 3.66 Å and all at 4.80 Å) lies 12.5 meV per Ru higher. An order that turns over less often, as with two layers up and two down, or unevenly, as with one spin in four, lies closer to parallel spins, at +5.0 meV per Ru with the full k-points, but isn't counted as the best other state. The list leaves out further states, from +50 up.", "The ground state leaves out spin–orbit coupling, which is strong on Ru, and can change or remove the moments, and with them the order and any gap."]}}